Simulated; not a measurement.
{"formula": "Na2UF8", "space_group": "I4/mmm", "property": "dielectric response", "method": {"name": "r²SCAN perturbation theory, at 0 K", "program": "dft", "known_error": "In our tests against measurements, in r²SCAN, electronic permittivities under 5, in transition metals' compounds, were typically 10% off (4 crystals), and static ones under 20 were 4% off (85, mostly measured at room temperature), but no tested crystal had Pa or a heavier actinide."}, "notes": ["The indices and the reflectance, at normal incidence, hold well below the gap and above the vibrations, and the polarisability is by Clausius and Mossotti's relation. A single permittivity is a mean over directions, and the single index and the reflectance follow from the mean electronic permittivity. The principal indices are listed lowest first, and the birefringence is their spread.", "Tensors have x along a and y in the plane of a and b, and a Born tensor is that of the atom at its site's listed position, with a row for each direction of the field.", "The listed frequencies are harmonic, at Γ and transverse, with each degenerate set given once, and a negative one is imaginary. Stability away from Γ wasn't calculated.", "The values leave out spin–orbit coupling.", "The remaining notes are on the crystal's structure and ground state.", "In our tests against measurement, r²SCAN bound uranium's fluorides and chlorides too strongly, by 0.06 to 0.24 eV per atom, and most at its highest valences.", "Where empty 5f levels set the gap, that in r²SCAN can be far narrower than a hybrid functional's, and we haven't tested it against measurement.", "With spin–orbit coupling a gap in r²SCAN is usually too narrow, so it needn't be nearer the real one than the gap without."], "caution": "Some of these results are doubtful; see the notes after them.", "structure": {"cell": {"a": 5.497, "c": 10.466}, "sites": [["Na", "4d", 0, 0.5, 0.25], ["U", "2a", 0, 0, 0], ["F", "16m", 0.2215, 0.2215, 0.1182]], "relaxed_in": "r²SCAN", "starting_structure": "a calculated one from the Materials Project"}, "values": {"static_permittivity": 5.08, "electronic_permittivity": 2.3, "ionic_permittivity": 2.78, "refractive_index": 1.52, "principal_refractive_indices": [1.507, 1.507, 1.536], "birefringence": 0.029, "reflectance_below_the_gap": 0.042, "electronic_polarisability_Å3_per_formula_unit": 11.4, "static_permittivity_tensor": [[4.49, 0, 0], [0, 4.49, 0], [0, 0, 6.25]], "electronic_permittivity_tensor": [[2.27, 0, 0], [0, 2.27, 0], [0, 0, 2.36]], "born_charges_e": [{"site": "Na", "mean": 1.17, "tensor": [[1.06, 0, 0], [0, 1.06, 0], [0, 0, 1.4]]}, {"site": "U", "mean": 5.21, "tensor": [[5.21, 0, 0], [0, 5.21, 0], [0, 0, 5.23]]}, {"site": "F", "mean": -0.94, "tensor": [[-0.92, -0.36, -0.52], [-0.36, -0.92, -0.52], [-0.43, -0.43, -1.0]]}], "infrared_active_frequencies_cm-1": [160, 185, 257, 259, 319, 452, 478], "permittivity_that_each_adds": [0.52, 0.91, 0.18, 0.29, 0.17, 0.5, 0.21], "other_optical_frequencies_cm-1": [-4, 84, 88, 103, 168, 175, 229, 268, 349, 350, 356, 371, 403, 435, 576], "highest_polar_longitudinal_frequency_cm-1": 551}, "ground_state": {"method": "r²SCAN", "program": "dft", "energy_above_hull_meV_per_atom": 0, "magnetic_order": "none"}, "notes_on_the_results": {"notes": ["Of the 2.78 that the ions add to the mean permittivity, 0.91 comes from the vibration at 185 cm⁻¹ (kinetic energy 87% Na and 10% F), 0.52 from that at 160 cm⁻¹ (85% Na and 13% U) and 0.50 from that at 452 cm⁻¹ (87% F and 13% U).", "The lowest optical vibration's kinetic energy is 100% F, and the highest one's 100% F.", "The lowest frequency is too near zero to tell whether the crystal would distort, since for such a vibration a real one under 29 cm⁻¹ can't be told from an imaginary one.", "The structure's symmetry forbids piezoelectricity."]}, "run_times": {"this_property": ["r²SCAN DFPT Γ-point phonons, permittivity and Born charges with their ground state (11 atoms, 75 k-points): 88 s on 16 vCPUs (AMD EPYC)."]}}